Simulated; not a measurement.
{"layers_of": "H", "formula": "H", "series": "Only the coverage changes.", "face": "ε-TaN(10-11)", "about": "Part of a network of reactions for the thermal atomic layer deposition of TaN on itself. The slab was cut from the crystal at rev-vdW-DF2's lattice (a = 5.210, c = 2.913 Å), and is 9.2 Å thick, with its lowest 58% of atoms held and N outermost. In rev-vdW-DF2 it had the lowest surface energy of 12 endings with the film's own formula, of 4 low-index faces that aren't polar, each in its smallest cell. In rev-vdW-DF2's tests of this slab with Cl, CO and an adatom, a finer k-mesh than the energies' moved an energy of adsorption by up to 0.02 eV (0.7%), a wider cell (where the site was the same) by 0.006 eV (0.3%), and more held layers by 0.03 eV (1.1%), where the percentages are of those energies' mean size. Vibrations are taken on a rigid slab, so by the reduced mass the stretch of a bond to one of its N, other than H's, can be a quarter or more too low. The film is taken to be this form of the crystal, though it may grow in another, or be amorphous.", "method": "Plane-wave PAW DFT in our DFT code. rev-vdW-DF2 made the structures and vibrations, from starts that learned potentials proposed, and r²SCAN+rVV10, optB88-vdW and RPBE are single points on those structures. optB88-vdW is close kin to rev-vdW-DF2, so their agreement shows little. RPBE has no dispersion, so it binds large fragments too weakly, to the slab and to each other. A star marks what is adsorbed. Energies are electronic, with no zero-point energy unless they say so. PET-MAD ran with D3 dispersion. The slab is Ta48N48, with its lowest 56 atoms held, in a cell of 1.12 nm² by 22.5 Å, with a dipole correction. Its k-mesh is 2×2 shifted for structures and 3×3 shifted for energies, which are extrapolated from a Gaussian smearing of 0.2 eV. Each energy had a search for lower electronic states. rev-vdW-DF2's also tested for a magnet, and the other methods have spin only where it found one. Each layer is the lowest that was found with every copy whole and touching the slab, and with no atom of the slab over about 1.8 Å from its site. It has to repeat with the cell, so an order that doesn't fit is missed. Copies may not come within bonding distance, of about 1.25 single bonds, except by metal, Si or B atoms, or as bare P. Nothing here tests a layer against breaking up, or against a compound of the film.", "known_errors": ["Against 9 binding energies of H, O and small molecules on Ru, Rh and Ir, derived from measurements, the mean absolute error was 0.33 eV (29% of the mean size) in rev-vdW-DF2, 0.49 (43%) in r²SCAN+rVV10, 0.33 (29%) in optB88-vdW and 0.29 (25%) in RPBE. In rev-vdW-DF2, all of them were too strong. RPBE's error is mostly that of NH₃ and two alkanes, which it binds too weakly or not at all. In rev-vdW-DF2, 7 differences between them of over 0.2 eV (0.61 on average) were 25% off, and 100% had the right sign. So rev-vdW-DF2 missed our pass mark (0.2 eV and 25%, with differences under 50% off and 85% right in sign). Trends between faces are barely tested. No measured case had a halogen, a precursor or a large ligand, or was on Mo or a compound.", "Against the 7 densest layers seen in vacuum on Ru and Rh, the mean absolute error was 0.10 of a layer (17% of the mean size) in rev-vdW-DF2, 0.14 (23%) in r²SCAN+rVV10, 0.10 (17%) in optB88-vdW and 0.08 (14%) in RPBE. Ours end where one more molecule binds by under 30 kT, partly at assumed temperatures, and Cl's and Br's were 56% and 31% too dense in rev-vdW-DF2, though slow sticking may limit the measured ones. Against 2 measured falls of binding with coverage on Ru, the mean absolute error was 0.18 eV (41% of the mean size) in rev-vdW-DF2, 0.15 (34%) in r²SCAN+rVV10, 0.18 (40%) in optB88-vdW and 0.07 (16%) in RPBE. So rev-vdW-DF2 met our pass mark (20% in the layers, and 0.2 eV and 50% in the falls). No measured case was of a large ligand, or on Mo or a compound.", "For 42 random fragments and faces, a search twice as long from another seed differed by 0.010 eV a copy on average over 216 counts (4% of their mean change with coverage), and 0.24 at worst, where no atom of the slab had moved by over 0.8 Å. Where one had, it was 0.037 eV a copy on average over 69 counts (11% of their mean change with coverage), and 0.23 at worst.", "In 54 random cases with no spin in the narrower cells, VASP's r²SCAN+rVV10 gave the changes in a copy's mean energy with coverage within 0.011 eV of this program's on average (2.4% of their mean size), and 0.05 eV at worst."], "search": "At each count the learned potential PET-MAD began 64 to 112 relaxations, of ordered and random arrangements and of changes to the lowest. Another learned potential also ranked the lowest, with short anneals. DFT relaxed up to 4 of each count, and a lower one may exist.", "reaction": "½ H2(g) → H*", "how_to_read": "A further copy's energy is the mean for those added since the row before. Structures have z from the clean slab's highest atom. Only the last listed copy vibrates, with everything else still, and it needn't be a typical one.", "clean_face_in_rev-vdW-DF2": {"sides_Å": [[10.74, 0.0], [0.0, 10.42]], "repeats_of_its_smallest_cell": 4, "work_function_eV": 4.28, "highest_atoms_Å": "N 3.90 6.23 -2.36; N 9.27 8.84 -2.36; N 3.90 1.02 -2.36; N 9.27 3.63 -2.36; N 3.04 3.61 -1.82; N 8.41 6.21 -1.82; N 3.04 8.82 -1.82; N 8.41 1.00 -1.82; Ta 4.98 2.63 -1.22; Ta 10.35 5.23 -1.22; Ta 4.98 7.84 -1.22; Ta 10.35 0.02 -1.22; Ta 1.49 2.60 -0.89; Ta 6.86 5.21 -0.89; Ta 1.49 7.81 -0.89; Ta 6.86 0.00 -0.89; N 1.63 5.80 -0.83; N 7.01 8.41 -0.83; N 1.64 0.59 -0.83; N 7.01 3.20 -0.83; Ta 3.73 5.24 -0.56; Ta 9.10 7.85 -0.56; Ta 3.73 0.03 -0.56; Ta 9.10 2.64 -0.56; N 10.74 3.59 0.00; N 5.37 6.20 0.00; N 10.74 8.80 0.00; N 5.37 0.99 0.00"}, "layers": [{"copies": 1, "per_nm²": 0.9, "each_further_copy_eV": {"rev-vdW-DF2": -0.96, "r²SCAN+rVV10": -1.04, "optB88-vdW": -0.95, "RPBE": -0.8, "range": "0.24 eV, 26% of their mean size (0.09 eV without RPBE)", "signs": "agree"}, "in_rev-vdW-DF2": {"copies_by_their_bonds": {"H to 2 Ta": 1}, "bonds_to_the_slab_Å": {"H–Ta": "1.94"}, "mean_bader_charge_e": -0.52, "work_function_eV": 4.27, "largest_move_of_a_slab_atom_Å": 0.04, "the_last_copy's_wavenumbers_cm-1": "617 1225 1360", "structure_Å": "H 9.89 6.32 0.30"}}, {"copies": 4, "per_nm²": 3.6, "each_further_copy_eV": {"rev-vdW-DF2": -0.96, "r²SCAN+rVV10": -1.05, "optB88-vdW": -0.95, "RPBE": -0.8, "range": "0.25 eV, 27% of their mean size (0.10 eV without RPBE)", "signs": "agree"}, "mean_of_all_copies_eV": {"rev-vdW-DF2": -0.96, "r²SCAN+rVV10": -1.05, "optB88-vdW": -0.95, "RPBE": -0.8}, "in_rev-vdW-DF2": {"copies_by_their_bonds": {"H to 2 Ta": 4}, "bonds_to_the_slab_Å": {"H–Ta": "1.94 to 1.95"}, "to_the_nearest_other_copy_Å": "5.21", "mean_bader_charge_e": -0.52, "work_function_eV": 4.24, "largest_move_of_a_slab_atom_Å": 0.06, "the_last_copy's_wavenumbers_cm-1": "606 1220 1352", "structure_Å": "H 9.85 1.08 0.31; H 4.48 8.89 0.31; H 4.48 3.68 0.31; H 9.85 6.29 0.31"}}, {"copies": 8, "per_nm²": 7.1, "each_further_copy_eV": {"rev-vdW-DF2": -0.74, "r²SCAN+rVV10": -0.83, "optB88-vdW": -0.75, "RPBE": -0.61, "range": "0.22 eV, 30% of their mean size (0.09 eV without RPBE)", "signs": "agree"}, "mean_of_all_copies_eV": {"rev-vdW-DF2": -0.85, "r²SCAN+rVV10": -0.94, "optB88-vdW": -0.85, "RPBE": -0.71}, "in_rev-vdW-DF2": {"copies_by_their_bonds": {"H to 2 Ta": 8}, "bonds_to_the_slab_Å": {"H–Ta": "1.91 to 2.06"}, "to_the_nearest_other_copy_Å": "2.18", "mean_bader_charge_e": -0.47, "work_function_eV": 4.62, "largest_move_of_a_slab_atom_Å": 0.13, "the_last_copy's_wavenumbers_cm-1": "768 941 1223", "structure_Å": "H 9.98 6.30 0.26; H 4.61 3.69 0.26; H 9.98 1.09 0.26; H 4.61 8.90 0.26; H 2.45 9.15 0.48; H 7.82 6.54 0.48; H 2.45 3.94 0.48; H 7.82 1.33 0.48"}}, {"copies": 12, "per_nm²": 10.7, "each_further_copy_eV": {"rev-vdW-DF2": -0.31, "r²SCAN+rVV10": -0.39, "optB88-vdW": -0.29, "RPBE": -0.19, "range": "0.20 eV, 68% of their mean size (0.10 eV without RPBE)", "signs": "agree"}, "mean_of_all_copies_eV": {"rev-vdW-DF2": -0.67, "r²SCAN+rVV10": -0.76, "optB88-vdW": -0.66, "RPBE": -0.53}, "in_rev-vdW-DF2": {"copies_by_their_bonds": {"H to 2 Ta": 8, "H to 1 N": 3, "H to 1 Ta": 1}, "bonds_to_the_slab_Å": {"H–N": "1.02 to 1.03", "H–Ta": "1.80 to 2.05"}, "to_the_nearest_other_copy_Å": "2.10 to 2.43", "mean_bader_charge_e": -0.26, "work_function_eV": 3.94, "largest_move_of_a_slab_atom_Å": 0.24, "the_last_copy_is_bonded": "H to 2 Ta", "the_last_copy's_wavenumbers_cm-1": "731 1269 1437", "structure_Å": "H 2.37 3.82 0.42; H 2.42 9.13 0.47; H 5.46 6.52 1.06; H 9.95 1.10 0.28; H 7.79 1.27 0.45; H 4.57 3.65 0.30; H 4.58 8.89 0.28; H 5.46 1.30 1.08; H 7.82 6.51 0.46; H 3.18 5.54 1.30; H 10.87 3.94 1.05; H 9.98 6.28 0.26"}}, {"copies": 16, "per_nm²": 14.3, "each_further_copy_eV": {"rev-vdW-DF2": -0.49, "r²SCAN+rVV10": -0.58, "optB88-vdW": -0.5, "RPBE": -0.37, "range": "0.21 eV, 43% of their mean size (0.09 eV without RPBE)", "signs": "agree"}, "mean_of_all_copies_eV": {"rev-vdW-DF2": -0.63, "r²SCAN+rVV10": -0.71, "optB88-vdW": -0.62, "RPBE": -0.49}, "in_rev-vdW-DF2": {"copies_by_their_bonds": {"H to 2 Ta": 8, "H to 1 Ta": 4, "H to 1 N": 4}, "bonds_to_the_slab_Å": {"H–N": "1.03", "H–Ta": "1.80 to 1.96"}, "to_the_nearest_other_copy_Å": "2.07 to 2.37", "mean_bader_charge_e": -0.24, "work_function_eV": 4.94, "largest_move_of_a_slab_atom_Å": 0.23, "the_last_copy_is_bonded": "H to 2 Ta", "the_last_copy's_wavenumbers_cm-1": "798 1216 1289", "structure_Å": "H 3.18 5.53 1.28; H 4.58 8.86 0.29; H 4.58 3.65 0.29; H 8.55 2.92 1.28; H 2.38 3.83 0.41; H 2.38 9.04 0.41; H 9.96 6.25 0.29; H 8.55 8.14 1.28; H 5.47 1.32 1.05; H 3.18 0.32 1.28; H 7.75 1.23 0.41; H 0.10 9.14 1.05; H 0.10 3.93 1.05; H 9.95 1.04 0.29; H 5.47 6.53 1.05; H 7.75 6.44 0.41"}}, {"copies": 20, "per_nm²": 17.9, "each_further_copy_eV": {"rev-vdW-DF2": -0.36, "r²SCAN+rVV10": -0.47, "optB88-vdW": -0.35, "RPBE": -0.17, "range": "0.30 eV, 89% of their mean size (0.12 eV without RPBE)", "signs": "agree"}, "mean_of_all_copies_eV": {"rev-vdW-DF2": -0.58, "r²SCAN+rVV10": -0.66, "optB88-vdW": -0.57, "RPBE": -0.43}, "in_rev-vdW-DF2": {"copies_by_their_bonds": {"H to 2 Ta": 8, "H to 3 Ta": 4, "H to 1 N": 4, "H to 1 Ta": 4}, "bonds_to_the_slab_Å": {"H–N": "1.03", "H–Ta": "1.80 to 2.10"}, "to_the_nearest_other_copy_Å": "2.05 to 2.32", "mean_bader_charge_e": -0.27, "work_function_eV": 4.53, "largest_move_of_a_slab_atom_Å": 0.24, "the_last_copy_is_bonded": "H to 1 N", "the_last_copy's_wavenumbers_cm-1": "717 823 3275", "structure_Å": "H 9.96 1.09 0.29; H 3.28 1.95 -0.12; H 2.39 9.06 0.42; H 4.59 8.91 0.29; H 8.65 9.77 -0.12; H 3.28 7.16 -0.12; H 0.15 3.90 1.04; H 5.52 1.30 1.04; H 8.58 8.10 1.32; H 4.59 3.70 0.29; H 8.58 2.88 1.32; H 9.96 6.30 0.29; H 7.76 11.67 0.42; H 3.21 5.49 1.32; H 8.65 4.56 -0.12; H 5.52 6.51 1.04; H 7.76 6.46 0.42; H 2.39 3.85 0.42; H 3.21 0.28 1.32; H 10.89 9.11 1.04"}}, {"copies": 24, "per_nm²": 21.4, "each_further_copy_eV": {"rev-vdW-DF2": 0.4, "r²SCAN+rVV10": 0.38, "optB88-vdW": 0.42, "RPBE": 0.56, "range": "0.18 eV, 41% of their mean size (0.04 eV without RPBE)", "signs": "agree"}, "mean_of_all_copies_eV": {"rev-vdW-DF2": -0.41, "r²SCAN+rVV10": -0.49, "optB88-vdW": -0.4, "RPBE": -0.26}, "in_rev-vdW-DF2": {"copies_by_their_bonds": {"H to 2 Ta": 8, "H to 1 Ta": 7, "H to 1 N": 4, "H to 3 Ta": 4, "H to 1 N and 1 Ta": 1}, "bonds_to_the_slab_Å": {"H–N": "1.02 to 1.04", "H–Ta": "1.77 to 2.25"}, "to_the_nearest_other_copy_Å": "1.81 to 2.35", "mean_bader_charge_e": -0.23, "work_function_eV": 5.33, "largest_move_of_a_slab_atom_Å": 0.23, "the_last_copy_is_bonded": "H to 2 Ta", "the_last_copy's_wavenumbers_cm-1": "848 1242 1423", "structure_Å": "H 4.63 3.70 0.29; H 5.55 6.50 1.04; H 1.59 7.38 1.01; H 0.07 3.93 1.08; H 1.61 2.16 0.97; H 3.32 1.96 -0.11; H 2.53 9.09 0.45; H 4.70 8.92 0.29; H 10.00 6.31 0.28; H 5.47 1.30 1.08; H 7.79 6.42 0.42; H 10.75 9.06 1.08; H 3.37 0.20 1.29; H 1.51 0.13 0.09; H 8.66 4.57 -0.14; H 8.58 2.94 1.30; H 6.98 9.96 1.00; H 8.68 7.92 1.33; H 9.97 1.11 0.27; H 7.81 1.32 0.45; H 8.69 9.78 -0.09; H 3.33 5.37 1.33; H 3.34 7.15 -0.08; H 2.44 3.91 0.47"}}, {"copies": 26, "per_nm²": 23.2, "each_further_copy_eV": {"rev-vdW-DF2": 0.43, "r²SCAN+rVV10": 0.39, "optB88-vdW": 0.47, "RPBE": 0.6, "range": "0.21 eV, 44% of their mean size (0.08 eV without RPBE)", "signs": "agree"}, "mean_of_all_copies_eV": {"rev-vdW-DF2": -0.35, "r²SCAN+rVV10": -0.42, "optB88-vdW": -0.34, "RPBE": -0.2}, "in_rev-vdW-DF2": {"copies_by_their_bonds": {"H to 1 Ta": 8, "H to 2 Ta": 8, "H to 3 Ta": 4, "H to 1 N": 4, "H to 1 N and 1 Ta": 2}, "bonds_to_the_slab_Å": {"H–N": "1.02 to 1.04", "H–Ta": "1.77 to 2.25"}, "to_the_nearest_other_copy_Å": "1.81 to 2.35", "mean_bader_charge_e": -0.21, "work_function_eV": 5.41, "largest_move_of_a_slab_atom_Å": 0.22, "the_last_copy_is_bonded": "H to 1 Ta", "the_last_copy's_wavenumbers_cm-1": "562 731 1762", "structure_Å": "H 1.63 2.16 0.97; H 4.66 3.72 0.28; H 3.34 1.97 -0.11; H 0.08 3.92 1.08; H 3.33 7.16 -0.10; H 1.62 7.37 1.01; H 3.37 0.20 1.29; H 5.40 6.46 1.08; H 1.51 0.13 0.09; H 5.47 1.32 1.09; H 10.07 6.32 0.30; H 9.99 1.09 0.27; H 8.70 4.56 -0.09; H 6.97 4.78 1.01; H 8.69 2.78 1.33; H 2.53 9.10 0.44; H 4.67 8.90 0.28; H 0.05 9.07 1.09; H 7.91 6.48 0.44; H 7.82 1.31 0.46; H 6.89 7.94 0.09; H 8.76 7.99 1.29; H 7.01 9.96 0.97; H 8.70 9.78 -0.11; H 2.46 3.91 0.47; H 3.33 5.36 1.33"}}], "denser_layers": "The search stopped at our limit of 24 copies a nm². The last rows may lie past any real saturation.", "unevenness": "In rev-vdW-DF2 these counts lie above patches of a thinner and a denser layer: 12 (0.36 eV a cell). Either the copies gather into islands, or the cell or the search missed a lower arrangement.", "whether_the_methods_agree_on_further_copies": {"margin_eV": 0.05, "on_each_member's_sign": {"agree": 8, "disagree": 0}, "on_each_pair's_order": {"agree": 25, "disagree": 0, "too_close_to_tell": 3}}, "run_times": ["a search for a fragment's layers with the learned potential PET-MAD (122 atoms): 1,305 s on 16 vCPUs (AMD EPYC).", "anneals by molecular dynamics, and relaxations with a learned potential, and not DFT, 8 runs (97 to 122 atoms): 94 to 144 s each on one shared H100.", "relaxations with a learned potential, and not DFT, 8 runs (97 to 122 atoms): 1 to 2 s each on one shared H100.", "rev-vdW-DF2 relaxation of a slab in our DFT code, 32 runs (96 to 122 atoms): 63 to 404 s each on 16 vCPUs (AMD EPYC, Intel Xeon).", "rev-vdW-DF2 single point on a slab in our DFT code, with a search for lower electronic states, 10 runs (96 to 122 atoms): 37 to 667 s each on 16 vCPUs (AMD EPYC, Intel Xeon).", "r²SCAN+rVV10 single point on a slab in our DFT code, with a search for lower electronic states, 9 runs (96 to 122 atoms): 219 to 496 s each on 16 vCPUs (AMD EPYC, Intel Xeon).", "optB88-vdW single point on a slab in our DFT code, with a search for lower electronic states, 9 runs (96 to 122 atoms): 66 to 141 s each on 16 vCPUs (AMD EPYC, Intel Xeon).", "RPBE single point on a slab in our DFT code, with a search for lower electronic states, 9 runs (96 to 122 atoms): 52 to 167 s each on 16 vCPUs (AMD EPYC, Intel Xeon).", "rev-vdW-DF2 force constants of an adsorbate by finite differences in our DFT code, 8 runs (97 to 122 atoms): 118 to 281 s each on 16 vCPUs (AMD EPYC, Intel Xeon)."]}